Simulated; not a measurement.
{"formula": "PtRh3Se8", "space_group": "C2/m", "property": "Bader charges", "method": {"name": "r²SCAN+rVV10, with Bader's analysis of the density", "program": "our DFT code", "known_error": "In our tests on over 100 crystals, our DFT code's and VASP's mean charges of an element differed by 0.01 e in the median, and by about 0.3 e at most, in perchlorates, where our DFT code's match a calculation with all the electrons."}, "notes": ["A Bader charge is not an oxidation state: in a salt it's usually smaller, and in an alloy it also counts how the atoms share the space.", "Our own script averages the atoms' charges, and gives any maximum of the density on a bond between two like atoms of a non-metal or metalloid to those atoms.", "Electrons between the atoms, as in an electride, count as an atom's unless the density has a maximum there.", "The values leave out spin–orbit coupling."], "values": {"mean_charges_e": {"Pt": 0.14, "Rh": 0.31, "Se": -0.13}, "mean_basin_volumes_Å3": {"Pt": 17.7, "Rh": 15.4, "Se": 21.5}}, "structure": {"cell": {"a": 10.055, "b": 7.341, "c": 8.148, "beta": 128.42}, "sites": [["Pt", "2a", 0, 0, 0], ["Rh", "2b", 0, 0.5, 0], ["Rh", "4f", 0.25, 0.25, 0.5], ["Se", "4i", 0.039, 0, 0.3345], ["Se", "4i", 0.4628, 0, 0.6689], ["Se", "8j", 0.214, 0.2524, 0.1709]], "relaxed_in": "r²SCAN+rVV10", "starting_structure": "a calculated one from the Alexandria database"}, "ground_state": {"method": "r²SCAN+rVV10", "program": "our DFT code", "energy_above_hull_meV_per_atom": 47, "magnetic_order": "none"}, "run_times": {"this_property": ["Our DFT code, r²SCAN+rVV10 single point with Bader charges (12 atoms, 384 k-points): 20 s on 16 vCPUs (AMD EPYC)."]}}